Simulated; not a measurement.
{"formula": "Cs4Mg3H10", "space_group": "Cmce", "property": "point defect", "of": {"defect": "interstitial Mg"}, "method": {"name": "r²SCAN supercell at one k-point, searched from several starting structures in PBEsol, corrected for its size, and set against HSE06's band edges", "program": "VASP 6.6.1, with our DFT code for the band edges and the permittivity, and pydefect 0.10.1 for the correction"}, "notes": ["Charges from +2 to −2 were calculated, in a supercell of 102 atoms whose images lie 11.9 Å apart. There, at one mean-value k-point, away from Γ, VASP relaxed eleven defect structures with PBEsol, and then, with r²SCAN, the best at each charge that the defect held. A relaxation stops, often at its first step in the second functional, once it is predicted to gain under 4 meV more in the first or 8 meV in the second, and that gain is counted. One that runs out of steps may have up to 50 meV left. The size correction (after Kumagai and Oba) uses a static permittivity of 7.1 to 9.8 by axis.", "Only its likeliest places were calculated, so a lower one may have been missed. Only the nearest neighbours are listed, so longer bonds may be left out. HSE06 often makes so wide a gap too narrow, by a few tenths of an eV or, in the widest, by over 2 eV, so levels may lie further from one edge or both than is given, and one just inside the true gap may be missed. The edges' error also passes into the formation energies of charged states, and of those with a shallow or localised carrier.", "The remaining notes are on the crystal's structure and ground state.", "The measured crystal that matches it was made under high pressure, and may be only metastable at normal pressure.", "The gap in r²SCAN is typically 20 to 30% too narrow, by our tests."], "caution": "Some of these results are doubtful; see the notes after them.", "values": {"host_band_gap_eV": 4.27, "stable_charges": [2, 1, 0], "further_charges_may_be_stable": true, "transition_levels": [{"charges": "+2/+1", "above_valence_band_eV": 2.61, "below_conduction_band_eV": 1.66}, {"charges": "+1/0", "above_valence_band_eV": 3.05, "below_conduction_band_eV": 1.22}], "formation_energy_with_fermi_level_at_valence_band_top_eV": {"+2": -2.81, "+1": -0.2, "0": 2.85}, "formation_energy_with_fermi_level_in_mid_gap_eV": 1.46, "growth_for_these_energies": {"chemical_potentials_from_elements_at_0_K_eV": {"Mg": 0.0}, "in_equilibrium_with": ["elemental Cs", "elemental Mg"]}, "unpaired_electrons": {"+2": 0, "+1": 1, "0": 0}, "capture_of_a_carrier": {"charge_before": 1, "captures": "hole", "zero_phonon_line_eV": 2.61, "relaxation_energy_eV": 1.62, "mean_phonon_energy_meV": 78, "huang_rhys_factor": null, "classical_barrier_to_nonradiative_capture_eV": 0.15, "emission_peak_if_radiative_eV": 0.99, "emission_width_at_300_K_eV": 0.88}}, "structure": {"cell": {"a": 6.236, "b": 14.729, "c": 13.708}, "sites": [["Cs", "8f", 0, 0.0464, 0.3609], ["Cs", "8f", 0, 0.2459, 0.1056], ["Mg", "4a", 0, 0, 0], ["Mg", "8f", 0, 0.1168, 0.8441], ["H", "8e", 0.25, 0.3918, 0.25], ["H", "8f", 0, 0.0235, 0.1416], ["H", "8f", 0, 0.2553, 0.3535], ["H", "16g", 0.2056, 0.0945, 0.9603]], "relaxed_in": "r²SCAN", "starting_structure": "a measured one, of the deuterated compound, from the Crystallography Open Database"}, "ground_state": {"method": "r²SCAN", "program": "our DFT code", "energy_above_hull_meV_per_atom": 0, "magnetic_order": "none"}, "notes_on_the_results": {"notes": ["Aligned by the mean electrostatic potential, HSE06's valence-band top lies 0.42 eV below r²SCAN's, and its conduction-band bottom 0.11 eV above r²SCAN's, whose gap is 3.75 eV with the supercell's settings. Unless it is said below, a deep level stays put while those edges move, so its depth changes by that edge's shift.", "At a charge of +2, it has 4 H at 1.89 Å, and 2 H atoms have moved 1.3 Å towards it. At a charge of +1, with one unpaired electron and 45% of the atoms' spin on one Mg, it has 3 H at 1.92 to 1.94 Å. At a charge of 0, it has 3 H at 2.10 to 2.41 Å, and 2 Cs atoms have moved 0.7 to 0.8 Å away from it. At a charge of −1, with one unpaired electron and 56% of the atoms' spin on one Mg and two Cs, it has 2 H at 2.11 to 2.15 Å, and 2 Cs atoms have moved 0.8 Å away from it.", "By these energies the crystal can't form from H₂ at 1000 K and 1 bar (−0.71 eV for H), so the growth that needs the least of that gas is taken, whether or not it is the best.", "At a charge of +1 the defect can capture a hole from the valence-band top, which frees 2.61 eV. The atoms then move, by 10.4 amu^½ Å in mass-weighted distance, and give 1.62 eV to phonons, so the emission peaks at 0.99 eV. Of that relaxation, 0.43 eV is the correction for the cell's size, mostly for the ions' polarisation beyond it. The motion and its forces are only those within the cell. By the forces that set off that motion, the phonons' mean energy is 78 meV, and so the Huang–Rhys factor is 21. That makes the band 0.84 eV wide at half its height in the cold, and 0.88 eV at 300 K. The two states' parabolas cross 0.15 eV up, which is the classical barrier to capture without light. Any error in HSE06's gap passes into these energies. Stiff modes rule the phonons' mean energy, and far softer ones the atoms' motion, so that Huang–Rhys factor can't be trusted. The hole is taken from its band's edge, though by this method it first traps itself in this crystal, by 0.39 eV, which would lower the zero-phonon line by as much. In our tests in GaN, this method's emission peaks were 0.15 to 0.9 eV too low.", "At a charge of −1 the defect has more electrons than its kind usually holds. The extra electrons may be trapped on the host's atoms beside it, and no run shows whether they would be lower if trapped far away.", "A charge more negative than 0 would be unusual for this defect, and isn't counted. Whether a charge more negative than 0 is stable isn't known, since that turns on an energy that this method can't give.", "These numbers aren't settled, and are only for information. With the Fermi level at the valence-band top, the formation energy came out at 6.95 eV at a charge of −1 and 11.99 eV at −2. Counted from the valence-band top, the runs put the level (0/−1) at 4.11 eV.", "With the Fermi level less than 1.41 eV above the valence-band top its energy is below zero, so it would form until it had pushed the Fermi level back."], "on_the_method": {"known_error": "This sort of defect wasn't checked systematically, but donors' levels deeper than 0.1 eV were 0.4 eV from measured ones on average, and anion vacancies' 0.6 eV; formation energies were 0.5 eV off for Schottky and Frenkel pairs, nearly all in halides, and a like calculation of neutral oxygen vacancies was 0.8 eV off."}}, "run_times": {"this_property": ["Our DFT code, r²SCAN single point (34 atoms, 16 k-points): 19 s on 4 vCPUs (Intel Xeon).", "Our DFT code, HSE06 single point with band energies (34 atoms, 12 k-points, bands at 2 k-points): 2.5 min on 16 vCPUs (AMD EPYC).", "Our DFT code, r²SCAN single point with band energies (34 atoms, 40 k-points, bands at 4 k-points): 7 s on 16 vCPUs (AMD EPYC).", "Our DFT code, r²SCAN DFPT Γ-point phonons, permittivity and Born charges with their ground state (34 atoms, 16 k-points, further k-points of its own for the field's response): 74 s on 16 vCPUs (AMD EPYC).", "pydefect, finite-size charge corrections, 15 runs: 2 to 3 s each on 4 vCPUs, summing to 34 s.", "Its runs, timed or not, include those on the perfect crystal, and any on an element, but not those behind its hull of competing phases."]}}